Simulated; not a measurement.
{"film": "amorphous In–Ga–Zn oxide (In:Ga:Zn = 5:1:3)", "defect": "two H in an oxygen vacancy", "method": "Plane-wave PAW DFT in VASP 6.6.1, with the potentials In_d, Ga_d_GW, Zn, O and H, at 450 eV, in a periodic amorphous cell of about 72 metal atoms, made self-consistent at the one k-point (¼, ¼, ¼). Each run begins with a rough one in PBEsol, which in a charged cell gives a BRMIX warning, as it starts from neutral atoms. Every run is a single point at a structure that r²SCAN relaxed in our DFT code, in a cell that a learned potential had quenched. A defect's structure is a minimum from a search about one site. It needn't be the lowest there, nor its charge the stable one. The cell has one defect for about 100 O, and a uniform background cancels any charge. Its O are matched to the perfect film's by the least movement, which also names any vacant site, and a distance from the defect is from the nearest of that site and its H. r²SCAN and LAK are meta-GGAs, and HSE06 is a screened hybrid. A quadrupole coupling, as NMR sees it, is C_Q = eQV_zz/h, where V_zz is the largest principal value in size of the electric field gradient at the nucleus, with the atoms at rest and no spin. η is that tensor's asymmetry, from 0 to 1, and near 1 the sign of C_Q means little. Q is 2.85783 for ²H, −25.58 for ¹⁷O, 772 for ¹¹⁵In, 107 for ⁷¹Ga and 122 for ⁶⁷Zn, in mb (Pyykkö, Mol. Phys. 116, 1328, 2018), the last good to 8%. The cores are frozen, so their polarisation is left out. The atoms described are any H, any hydroxyl's O, the nearest metal to any H on metal and, where electrons are trapped, the nearby metal or pair of metals whose spheres gain most s electrons in r²SCAN. Beside an H, those must also match the metals that hold the electrons in our DFT code. If that leaves no O or no metal, the most changed one is added, which is that within 4 Å whose 1s level the defect moves most, up or down. In, Ga and Zn count as bonded to O within 2.65, 2.35 and 2.5 Å, and to H within 2.45, 2.2 and 2.25, and H to O within 1.3.", "film's_making": "The film is modelled by 6 cubic, periodic and stoichiometric cells of 168 atoms, with no surface and no hydrogen of their own. A learned potential cooled each from a melt, at 10 K/ps from 1,900 to 700 K, at no pressure. 2 more of this film's cells were dropped for beginning to crystallise. r²SCAN relaxed the cells to zero pressure, though a cube keeps a shear stress of about 1 GPa, and aged them: it put a vacancy (neutral, and +2) or a proton at each O, or a hydride beside each metal atom, relaxed, undid that and relaxed again, and kept any form that was over 0.04 eV lower with no O–O or metal–metal bond. A wider search can still find lower ones. A sputtered or ALD film isn't made so, and its structure may differ.", "known_errors": "Against PySCF's r²SCAN with all electrons in 11 small molecules, the gradients at In, Ga and Zn were on average 10 to 12% too small with the usual potentials, and 2 to 4% with semicore ones, which free the next s and p shells. With either they were about 4% too small at O, and 3% too large at H. In four cells of amorphous InGaZnO₄, semicore potentials raised In's by 10%, Ga's by 9% and Zn's by 4%. No value here is corrected for that. In five defects' cells with the usual potentials, a cutoff of 600 eV or four k-points moved an element's in r²SCAN by under 1% on average. No larger cell was tried, and no second code has repeated a film.", "lab_check": "Against seven measured couplings of Zn, Ga and O in crystalline oxides and hydroxides, r²SCAN's median miss was 20%, which misses our bar of 15%, LAK's 20% and HSE06's 18%. r²SCAN's were 20 to 26% too small at three Ga, 43% at the one Zn, and up to 17% too large at three O. With semicore potentials, which we tried afterwards, its median miss was 18%. We found none at In or H, or in a film.", "series": "Quadrupole couplings: pairs of H in oxygen vacancies in amorphous In–Ga–Zn oxide (In:Ga:Zn = 5:1:3)", "cell": {"name": "cell 4, site 110", "atoms_with_no_defect": "In40 Ga8 Zn24 O96", "side_Å": 13.02, "film's_density_g/cm³": 6.31}, "charge": "0", "hydrogen_is": "two H on metals", "metals_about_the_vacant_site_in_the_perfect_film": "In3Zn", "atoms_within_4_Å_of_the_defect_or_described_below,_by_their_numbers_in_this_cell,_xyz_in_Å": "the vacant site: 0.61 0.01 -0.19; H 167: 0.00 0.00 0.00; H 168: 2.56 -0.46 0.33; In 8: -0.23 0.51 -1.78; In 3: 2.30 -1.64 -1.11; In 37: -0.55 -1.17 1.63; In 14: 2.25 -0.89 2.84; In 5: 4.78 -1.81 0.61; Zn 48: 0.79 2.01 1.51; O 93: 1.44 -0.44 -2.69; O 72: 3.19 -3.06 0.19; O 157: 0.67 0.46 2.69; O 150: 1.09 -2.36 1.96; O 89: -2.03 -2.06 0.43; O 108: 2.18 2.44 0.38; O 88: 4.35 -0.96 -1.93; O 166: -1.99 1.51 -1.60; O 159: 0.57 -2.91 -0.88; O 147: 5.53 0.10 0.54; O 130: 4.20 -1.40 2.76; O 109: -2.29 0.04 2.12; O 135: -1.07 2.68 1.23; O 79: 0.46 2.67 -1.96; O 116: -1.24 -1.25 -2.69; In 10: 5.15 0.99 -1.26; In 28: -1.46 -2.96 -1.39; Ga 47: 1.81 -3.97 1.08; In 15: -1.26 3.41 -0.80; O 80: 4.17 1.79 2.94; O 105: 3.74 1.64 -2.62; Ga 41: -3.46 -1.21 1.23; In 36: 2.61 3.00 -1.64; In 33: -3.07 1.97 1.46; O 102: 2.92 -3.16 -2.59", "nuclei": [{"nucleus": "²H of atom 167", "is": "an H on metal", "neighbours_(and_how_many_O_each_metal_has)": "In at 1.86 Å (4 O), In at 2.08 Å (5 O); nearest O at 2.81 and 2.92 Å", "C_Q_MHz": {"r²SCAN": 0.057, "LAK": 0.06, "HSE06": 0.059}, "η": {"r²SCAN": 0.09, "LAK": 0.09, "HSE06": 0.1}}, {"nucleus": "²H of atom 168", "is": "an H on metal", "neighbours_(and_how_many_O_each_metal_has)": "In at 1.88 Å (5 O); nearest O at 2.68 and 2.91 Å", "C_Q_MHz": {"r²SCAN": 0.034, "LAK": 0.035, "HSE06": 0.035}, "η": {"r²SCAN": 0.1, "LAK": 0.09, "HSE06": 0.09}}, {"nucleus": "¹⁷O of atom 72", "is": "the most changed O within 4 Å", "neighbours_(and_how_many_O_each_metal_has)": "Ga at 1.87 Å (5 O), In at 2.06 Å (5 O), In at 2.12 Å (5 O)", "from_the_defect_Å": 2.68, "in_the_perfect_film": "Ga at 1.97 Å (6 O), In at 2.10 Å (6 O), In at 2.11 Å (6 O), In at 2.40 Å (5 O)", "moved_from_there_Å": 1.18, "in_the_perfect_film_in_r²SCAN": {"C_Q_MHz": -2.53, "η": 0.59}, "C_Q_MHz": {"r²SCAN": -4.71, "LAK": -4.51, "HSE06": -4.93}, "η": {"r²SCAN": 0.75, "LAK": 0.69, "HSE06": 0.74}}, {"nucleus": "¹¹⁵In of atom 8", "is": "the nearest metal to an H on metal", "neighbours": "O at 2.04, 2.12, 2.23 and 2.28 Å; H at 1.86 Å; nearest metal Zn at 3.09 Å", "from_the_defect_Å": 1.86, "in_the_perfect_film": "O at 2.03, 2.10, 2.12, 2.24 and 2.25 Å; nearest metal Zn at 3.11 Å", "moved_from_there_Å": 0.27, "in_the_perfect_film_in_r²SCAN": {"C_Q_MHz": -304, "η": 0.3}, "C_Q_MHz": {"r²SCAN": -248, "LAK": -246, "HSE06": -266}, "η": {"r²SCAN": 0.35, "LAK": 0.35, "HSE06": 0.3}}, {"nucleus": "¹¹⁵In of atom 3", "is": "the nearest metal to an H on metal", "neighbours": "O at 2.12, 2.15, 2.16, 2.21 and 2.31 Å; H at 1.88 Å; nearest metal In at 3.02 Å", "from_the_defect_Å": 1.88, "in_the_perfect_film": "O at 2.11, 2.12, 2.12, 2.13, 2.24 and 2.33 Å; nearest metal In at 3.11 Å", "moved_from_there_Å": 0.31, "in_the_perfect_film_in_r²SCAN": {"C_Q_MHz": 222, "η": 0.6}, "C_Q_MHz": {"r²SCAN": 182, "LAK": 180, "HSE06": 188}, "η": {"r²SCAN": 0.34, "LAK": 0.36, "HSE06": 0.34}}], "other_atoms_within_4_Å": {"columns": "the atom (and its neighbours), its distance from the defect in Å, C_Q in MHz in the perfect film in r²SCAN, the same here in r²SCAN, LAK and HSE06, and η here in r²SCAN", "rows": ["In 37 (5 O and 1 H, was 5 O) 2.08 160 -272 -270 -290 0.72", "In 14 (4 O, was 5 O) 2.56 -293 -295 -293 -316 0.52", "In 5 (5 O, was 6 O) 2.61 -166 -273 -271 -289 0.63", "Zn 48 (4 O) 2.63 -26.5 30.1 30.7 30.6 0.85", "O 93 (In3Zn) 2.67 -2.95 -3.15 -2.95 -3.35 0.72", "O 157 (In2Zn2) 2.81 2.30 2.03 1.90 2.15 0.88", "O 150 (In2Ga) 2.91 3.16 5.22 4.89 5.44 0.47", "O 89 (In2Ga) 2.92 4.46 4.69 4.23 5.00 0.36", "O 108 (In2Zn, was In2Zn2) 2.92 1.85 4.92 4.55 5.16 0.26", "O 88 (In4) 2.93 4.06 -1.76 -1.69 -1.82 0.82", "O 166 (In3) 2.97 4.63 4.75 4.28 5.06 0.69", "O 159 (In3, was In3Ga) 3.00 -1.79 3.09 2.88 3.28 0.69", "O 147 (In2Zn) 3.02 4.01 4.63 4.29 4.88 0.36", "O 130 (In3Zn) 3.08 2.96 -3.17 -3.01 -3.37 0.16", "O 109 (In2GaZn) 3.12 1.55 1.32 -1.28 1.40 0.94", "O 135 (In3Zn) 3.13 -2.36 -1.94 -1.86 -1.95 0.79", "O 79 (In3Zn) 3.20 2.46 2.90 2.75 3.05 0.15", "O 116 (In2Zn2) 3.21 -2.37 1.74 1.60 1.86 0.89", "In 10 (5 O) 3.36 414 368 362 388 0.67", "In 28 (5 O) 3.58 -172 -185 -185 -196 0.43", "Ga 47 (5 O, was 6 O) 3.67 14.9 -17.1 -17.3 -17.7 0.94", "In 15 (6 O) 3.72 65 -57 -58 -59 0.84", "O 80 (In2Zn) 3.80 5.64 5.21 4.76 5.50 0.61", "O 105 (In3) 3.81 4.23 4.43 4.02 4.71 0.73", "Ga 41 (5 O) 3.87 -14.5 -17.9 -18.0 -18.5 0.52", "In 36 (5 O, was 6 O) 3.88 -351 -323 -321 -340 0.24", "In 33 (5 O) 3.93 163 161 157 170 0.64", "O 102 (In4) 3.99 -3.48 3.05 2.82 3.28 0.90"]}, "run_times": ["r²SCAN ground state, with core levels and field gradients, in VASP, 2 runs (168 to 169 atoms): 630 to 646 s each on 16 vCPUs (AMD EPYC).", "LAK ground state, with core levels and field gradients, in VASP (169 atoms): 998 s on 16 vCPUs (Intel Xeon).", "HSE06 ground state, with core levels and field gradients, in VASP (169 atoms): 3,091 s on 16 vCPUs (Intel Xeon)."]}